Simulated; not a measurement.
{"formula": "Ca8Ga2Al", "space_group": "C2/m", "property": "surface energy and work function", "of": {"face": "(2 0 1)", "termination": "Ca, with 2 Ca at 0.22 Å beneath it as cut"}, "method": {"name": "r²SCAN on a slab", "program": "dft", "known_error": "In our r²SCAN tests on four faces of Fe and Ni, work functions were 0.25 to 1.0 eV too low, and Fe's mean surface energy matched measurement; other magnets' are untested."}, "notes": ["The slab was started in the crystal's magnetic order, and no other was tried at the face.", "The surface stress is rough: in our test on one face of a metal, it went from 0.8 to 1.9 N/m with the mesh and the thickness.", "The cut breaks 19.1 Ca–Ca (3.59 to 4.03 Å), 2.7 Ca–Al (3.23 Å) and 2.7 Ca–Ga (3.06 Å) bonds per nm², for the two new faces together.", "The slab is bare and stoichiometric. A learned potential (PET-OMat) chose its cut and starting positions, from which r²SCAN relaxed it. A reconstruction may have been missed, and no other thickness was tried."], "caution": "The crystal's structure or ground state is in some doubt; see the notes after the results.", "values": {"surface_energy_J_per_m2": 0.56, "work_function_eV": 2.43, "tensile_surface_stress_averaged_over_directions_N_per_m": 0.9, "outer_atoms_move_out_from_slab_middle_A": {"Ca": 0.12}}, "structure": {"cell": {"a": 18.551, "b": 5.315, "c": 7.462, "beta": 110.75}, "sites": [["Ca", "4i", 0.0989, 0, 0.4546], ["Ca", "4i", 0.1706, 0, 0.9589], ["Ca", "4i", 0.3021, 0, 0.6966], ["Ca", "4i", 0.4708, 0, 0.2142], ["Ga", "4i", 0.3204, 0, 0.3065], ["Al", "2a", 0, 0, 0]], "relaxed_in": "r²SCAN", "starting_structure": "a calculated one from the Alexandria database", "slab": {"atoms": 33, "thickness_A": 14.1, "surface_cell": {"a": 5.31, "b": 14.06, "gamma": 79.1}}}, "ground_state": {"method": "r²SCAN", "program": "dft", "energy_above_hull_meV_per_atom": 7, "magnetic_order": "ferromagnetic", "kind_of_order_is_decided_in_this_method": false}, "notes_on_the_results": {"notes": ["The remaining notes are on the crystal's structure and ground state.", "The magnetic order is undecided, since no order with opposed spins was tried. DFT often gives a metal weak moments that the real one lacks, so this one's may not be real."]}, "run_times": {"this_property": ["The learned potential PET-OMat, first guess at the structure, which DFT may not use (11 atoms): 19 s on 4 vCPUs (Intel Xeon).", "The learned potential PET-OMat, screening and relaxations of candidate slabs, 3 runs (at most 96 atoms): from 22 s (1 face) to 4.6 min (15 faces) on 16 vCPUs (Intel Xeon), summing to 6.0 min.", "r²SCAN relaxation in a fixed cell, 4 runs (spin-polarised, cell with vacuum): from 82 s (22 atoms, 35 k-points, 5 steps) to 7.3 min (33 atoms, 21 k-points, 5 steps) on 16 vCPUs, summing to 15 min.", "r²SCAN single point, 8 runs (spin-polarised): from 82 s (11 atoms, 704 k-points) to 9.7 min (11 atoms, 800 k-points) on 16 vCPUs, summing to 40 min.", "Together these used 16 vCPU-hours.", "These runs were for 4 cuts of its faces together."]}}